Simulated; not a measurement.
{"formula": "LiCaUF8", "space_group": "I-4", "property": "surface energy and band edges", "of": {"face": "(1 0 1)", "terminations": ["F, with F at 0.30 Å and CaF at 0.51 Å beneath it as cut", "Li, with F at 0.48 Å beneath it as cut"]}, "method": {"name": "r²SCAN+U (U = 1 eV on uranium) on a slab, with HSE06 for the band edges that are marked so", "program": "dft", "known_error": "Magnets with a gap are untested, and on ten faces of other crystals ionisation energies were on average 0.8 eV too low in r²SCAN and 0.4 eV off in HSE06, and up to 1.7 and 1.1 too low. No slab in those tests had a U."}, "notes": ["The slab was started in the crystal's magnetic order, and no other was tried at the face.", "The moments are sizes, for each element's outermost atoms, however deep those lie. Each is within a sphere whose radius is about 0.4 of its atom's shortest bond, so a change in that bond at the face changes the value by that alone.", "The cut breaks 6.3 Ca–F (2.29 to 2.42 Å) and 6.3 Li–F (1.90 Å) bonds per nm², for the two new faces together.", "The slab's two sides differ, so its energy and stress are their means, and any pair of numbers is in the order of the terminations.", "The slab is bare and stoichiometric. A learned potential (PET-OMat) chose its cut and starting positions, from which r²SCAN+U relaxed it, with its middle held. A reconstruction may have been missed.", "The remaining notes are on the crystal's structure and ground state.", "The ground state's moments on uranium are the spins alone, without the orbital moments that spin–orbit coupling brings. The real moments on uranium, and their order, may be quite different, or they may vanish.", "In our tests on UO₂, CeO₂ and CeF₃, the gap in r²SCAN+U was about 1 to 3 eV too narrow (against the measured gaps in Chen and Kaltsoyannis, J. Phys. Chem. C 126, 11426, 2022; Lukens et al., Chemical Science, 2023; and Itoh et al., Journal of Luminescence, 2009).", "With spin–orbit coupling a gap in r²SCAN+U is usually too narrow, so it needn't be nearer the real one than the gap without.", "r²SCAN+U can choose the wrong magnetic order, or give one to a crystal that really has none."], "caution": "Some of these results are doubtful; see the notes after them.", "structure": {"cell": {"a": 5.246, "c": 10.842}, "sites": [["Li", "2a", 0, 0, 0], ["Ca", "2c", 0, 0.5, 0.25], ["U", "2b", 0, 0, 0.5], ["F", "8g", 0.1654, 0.2027, 0.6556], ["F", "8g", 0.1743, 0.722, 0.0738]], "relaxed_in": "r²SCAN+U (U = 1 eV on uranium)", "starting_structure": "a calculated one from the Materials Project", "slab": {"atoms": 55, "thickness_A": 23.6, "surface_cell": {"a": 5.25, "b": 6.57, "gamma": 113.5}}}, "values": {"mean_surface_energy_J_per_m2": 0.35, "ionisation_energy_eV": [7.17, 6.27], "electron_affinity_eV": [5.4, 4.5], "ionisation_energy_hse06_eV": [8.3, 7.4], "electron_affinity_hse06_eV": [4.82, 3.92], "mean_tensile_surface_stress_averaged_over_directions_N_per_m": -0.4, "outer_atoms_move_out_from_slab_middle_A": [{"F": -0.15}, {"Li": -0.36}], "moment_within_spheres_of_topmost_atoms_μB": [{"U": 0.86}, {"U": 0.87}], "their_moment_within_spheres_in_the_crystal_μB": [{"U": 0.87}, {"U": 0.87}]}, "ground_state": {"method": "r²SCAN+U", "program": "dft", "energy_above_hull_meV_per_atom": 56, "magnetic_order": "ferromagnetic", "kind_of_order_is_decided_in_this_method": false}, "notes_on_the_results": {"notes": ["Relaxing forms new Li–F bonds of 1.78 Å in place of severed ones.", "In HSE06 the crystal and the slab may have their open shells in different states, so its band edges are less sure.", "In the slab's middle, the orbitals that have a U started from the crystal's own filling. Near its faces they went on from a thinner slab's, which had started from that too. The free atoms were slightly shaken. Some or all of the outer uranium ions ended in another filling than the crystal's. The outer ions' other fillings weren't searched, and one may lie lower.", "The values leave out spin–orbit coupling, which takes the crystal's gap from 1.77 to 1.57 eV, and can move both band edges.", "Another cut of this face gives 0.35 J/m², as the mean of its two sides.", "The remaining notes are on the crystal's structure and ground state.", "The magnetic order is undecided, since the lowest states are too close to rank with confidence."]}, "run_times": {"this_property": ["The learned potential PET-OMat, first guess at the structure, which DFT may not use (11 atoms): 12 s on 4 vCPUs (AMD EPYC).", "The learned potential PET-OMat, screening and relaxations of candidate slabs, 3 runs (at most 96 atoms): from 98 s (1 face) to 5.2 min (12 faces) on 16 vCPUs (Intel Xeon), summing to 8.8 min.", "r²SCAN+U single point, 3 runs (spin-polarised, cell with vacuum): from 13 min (55 atoms, 16 k-points) to 22 min (66 atoms, 12 k-points) on 32 vCPUs, summing to 49 min.", "r²SCAN+U single point, 3 runs (11 atoms, spin-polarised): from 41 s (112 k-points) to 54 s (96 k-points) on 4 vCPUs (AMD EPYC), summing to 2.4 min.", "r²SCAN+U single point, 17 runs (spin-polarised, cell with vacuum): from 23 s (33 atoms, 6 k-points) to 7.9 min (66 atoms, 12 k-points) on 16 vCPUs (AMD EPYC), summing to 45 min.", "r²SCAN+U relaxation in a fixed cell, 13 runs (spin-polarised): from 96 s (11 atoms, 96 k-points, 6 steps) to 42 min (66 atoms, 9 k-points, cell with vacuum, 13 steps) on 16 vCPUs (AMD EPYC), summing to 3.9 h.", "r²SCAN+U single point with band energies, 5 runs (spin-polarised, cell with vacuum): from 7.9 min (55 atoms, 16 k-points, bands at 29 k-points) to 11 min (66 atoms, 12 k-points, bands at 20 k-points) on 16 vCPUs (AMD EPYC), summing to 47 min.", "r²SCAN+U single point with band energies (11 atoms, 4×4×4 k-mesh, bands at 1 k-point, spin-polarised): 19 s on 4 vCPUs (AMD EPYC).", "HSE06 single point, 7 runs (spin-polarised): from 44 s (11 atoms, 4×4×4 k-mesh) to 42 min (44 atoms, 4 k-points, cell with vacuum) on 16 vCPUs, summing to 2.1 h.", "PBEsol+U single point, 2 runs (11 atoms, 16 k-points, spin-polarised): 4 to 5 s each on 4 vCPUs (Intel Xeon).", "PBEsol+U search for the lowest filling of the orbitals (11 atoms, 16 k-points, spin-polarised, light settings): 12 s on 4 vCPUs (Intel Xeon).", "r²SCAN+U single point, with its SCF unconverged (66 atoms, 12 k-points, spin-polarised, cell with vacuum): 15 min on 16 vCPUs (AMD EPYC).", "Together these used 154 vCPU-hours.", "These runs were for 5 cuts of its faces together."]}}